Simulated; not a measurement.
{"formula": "BaSrTe2", "space_group": "P4/mmm", "property": "effective masses", "method": {"name": "r²SCAN+rVV10 without spin–orbit coupling or phonons, as the bare bands' conductivity masses, averaged over each edge's carriers at 300 K", "program": "The DFT code and BoltzTraP2 26.3.1", "known_error": "In our tests against HSE06 with spin–orbit coupling, r²SCAN's mean masses were 8% off for the electrons of 12 semiconductors and 13% off for the holes of nine, which were mostly too light."}, "notes": ["A carrier's mass is the harmonic mean over directions.", "The distance to the next band is the least at one k-point, among the states within 0.1 eV of the edge.", "Spin–orbit coupling on its heavy atoms can change the masses markedly.", "Spin–orbit coupling splits a degenerate valence top, and can make the holes' density-of-states mass lighter.", "The remaining notes are on the crystal's structure and ground state.", "The gap in r²SCAN+rVV10 is typically 20 to 30% too narrow, by our tests.", "With spin–orbit coupling a gap in r²SCAN+rVV10 is usually too narrow, so it needn't be nearer the real one than the gap without."], "caution": "The crystal's structure or ground state is in some doubt; see the notes after the results.", "values": {"electron_mass_mₑ": 0.37, "electron_masses_by_direction_mₑ": {"in the ab plane": 0.34, "along c": 0.46}, "electron_density_of_states_mass_mₑ": 0.73, "effective_density_of_conduction_states_at_300_K_per_cm3": 1.6e+19, "conduction_bottom_at": "Γ", "distance_to_the_next_conduction_band_eV": 0.0, "hole_mass_mₑ": 0.64, "hole_masses_by_direction_mₑ": {"in the ab plane": 0.63, "along c": 0.65}, "hole_density_of_states_mass_mₑ": 1.5, "effective_density_of_valence_states_at_300_K_per_cm3": 4.5e+19, "valence_top_at": "Γ", "distance_to_the_next_valence_band_eV": 0.0}, "structure": {"cell": {"a": 4.848, "c": 6.855}, "sites": [["Ba", "1a", 0, 0, 0], ["Sr", "1d", 0.5, 0.5, 0.5], ["Te", "1b", 0, 0, 0.5], ["Te", "1c", 0.5, 0.5, 0]], "relaxed_in": "r²SCAN+rVV10", "starting_structure": "a calculated one from the Alexandria database"}, "ground_state": {"method": "r²SCAN+rVV10", "program": "dft", "energy_above_hull_meV_per_atom": 24, "magnetic_order": "none"}, "notes_on_the_results": {"notes": ["Three bands meet at the valence top, to within 5 meV.", "The remaining notes are on the crystal's structure and ground state.", "Another structure of this formula, one from Alexandria in space group R-3m, lies 18 meV per atom below the crystal."]}, "run_times": {"this_property": ["r²SCAN+rVV10 single point with band energies, 4 runs (4 atoms, 64 k-points): from 9 s (bands at 48 k-points) to 14 s (bands at 248 k-points) on 4 vCPUs (AMD EPYC), summing to 48 s.", "r²SCAN+rVV10 single point with band energies, 2 runs (4 atoms, 64 k-points, bands at 320 k-points): 7 to 8 s each on 16 vCPUs (AMD EPYC).", "BoltzTraP2, band interpolation and Boltzmann transport (4 atoms, 5 bands, 652 irreducible k-points): 25 s on 4 vCPUs (AMD EPYC).", "Together these used 8.9 vCPU-minutes."]}}